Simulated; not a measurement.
{"formula": "NdRe2", "space_group": "P6_3/mmc", "property": "surface energy and work function", "of": {"face": "(0 0 0 1)", "terminations": ["Re, with Nd at 0.55 Å beneath it as cut", "Nd, with 3 Re at 1.67 Å beneath it as cut"]}, "method": {"name": "r²SCAN on a slab", "program": "our DFT code", "known_error": "In our r²SCAN tests, work functions were 0.2 eV too low on average and up to 0.7 (37 faces of 16 crystals), and five elements' mean surface energies within 21% of measurement; compounds' are untested."}, "notes": ["The surface stress is rough: in our test on one face of a metal, it went from 0.8 to 1.9 N/m with the mesh and the thickness.", "The cut breaks 34.4 Nd–Re (3.19 to 3.22 Å), 11.5 Nd–Nd (3.36 Å) and 11.5 Re–Re (2.75 Å) bonds per nm², for the two new faces together.", "The slab's two sides differ, so its energy and stress are their means, and any pair of numbers is in the order of the terminations.", "The slab is bare and stoichiometric. A learned potential (PET-OMat) chose its cut and starting positions, from which r²SCAN relaxed it, with its middle held. A reconstruction may have been missed, and no other thickness was tried.", "The values leave out spin–orbit coupling.", "The remaining notes are on the crystal's structure and ground state.", "Nd is calculated as trivalent, with its 4f electrons held in the core, so their moment and levels are left out. Its PAW file is pslibrary's, regenerated with an added f projector that was set by agreement with VASP.", "The ground state's values with spin–orbit coupling are our DFT code's without it, plus the changes that VASP finds in r²SCAN, since our DFT code can't add it with our PAW files that hold 4f electrons in the core."], "values": {"mean_surface_energy_J_per_m2": 1.85, "work_function_eV": [2.77, 2.0], "mean_tensile_surface_stress_averaged_over_directions_N_per_m": 3.6, "outer_atoms_move_out_from_slab_middle_A": [{"Re": -0.45}, {"Nd": 0.03}]}, "structure": {"cell": {"a": 5.497, "c": 8.908}, "sites": [["Nd", "4f", "1/3", "2/3", 0.0622], ["Re", "2a", 0, 0, 0], ["Re", "6h", 0.8303, 0.6606, 0.25]], "relaxed_in": "r²SCAN", "starting_structure": "a calculated one from the Materials Project", "slab": {"atoms": 24, "thickness_A": 17.8, "surface_cell": {"a": 5.5, "b": 5.5, "gamma": 120.0}}}, "ground_state": {"method": "r²SCAN", "program": "our DFT code", "energy_above_hull_meV_per_atom": 21, "magnetic_order_without_4f_moments": "none"}, "notes_on_the_results": {"notes": ["Another cut of this face gives 1.73 J/m²."]}, "run_times": {"this_property": ["The learned potential PET-OMat, first guess at the structure, which DFT may not use (12 atoms): 10 s on 4 vCPUs (AMD EPYC).", "The learned potential PET-OMat, screening and relaxations of candidate slabs, 3 runs (at most 112 atoms): from 75 s (1 face) to 6.6 min (12 faces) on 16 vCPUs (AMD EPYC), summing to 9.2 min.", "Our DFT code, r²SCAN relaxation in a fixed cell, 5 runs (cell with vacuum): from 22 s (24 atoms, 49 k-points, 5 steps) to 8.9 min (72 atoms, 16 k-points, 13 steps) on 16 vCPUs, summing to 13 min.", "Our DFT code, r²SCAN single point, 9 runs: from 21 s (24 atoms, 100 k-points, cell with vacuum) to 3.0 min (72 atoms, 30 k-points, cell with vacuum) on 16 vCPUs (AMD EPYC), summing to 9.8 min.", "Our DFT code, r²SCAN single point (12 atoms, 800 k-points): 21 s on 4 vCPUs (AMD EPYC).", "Together these used 8.5 vCPU-hours.", "These runs were for 5 cuts of its faces together."]}}